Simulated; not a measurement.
{"formula": "RuAl2", "space_group": "Fddd", "property": "electronic permittivity and Born charges", "method": {"name": "HSE06 perturbation theory, with the ions held, on the structure from r²SCAN", "program": "dft", "known_error": "In our tests of HSE06 on 19 crystals without moments, the electronic permittivity was typically 2% from the measured one, and at worst 35% too low."}, "notes": ["The indices and the reflectance, at normal incidence, hold well below the gap and above the vibrations, and the polarisability is by Clausius and Mossotti's relation. A single permittivity is a mean over directions, and the single index and the reflectance follow from the mean electronic permittivity. The principal indices are listed lowest first, and the birefringence is their spread.", "Tensors have x along a and y in the plane of a and b, and a Born tensor is that of the atom at its site's listed position, with a row for each direction of the field.", "The structure's stability wasn't tested in HSE06.", "The remaining notes are on the crystal's structure and ground state.", "In an intermetallic compound, boride, carbide or silicide of a transition metal, the gap in r²SCAN can be too wide as well as too narrow."], "caution": "Some of these results are doubtful; see the notes after them.", "values": {"electronic_permittivity": 17.9, "refractive_index": 4.23, "principal_refractive_indices": [3.985, 4.155, 4.536], "birefringence": 0.551, "reflectance_below_the_gap": 0.382, "electronic_polarisability_Å3_per_formula_unit": 8.36, "electronic_permittivity_tensor": [[20.6, 0, 0], [0, 15.9, 0], [0, 0, 17.3]], "born_charges_e": [{"site": "Ru", "mean": -6.26, "tensor": [[-7.01, 0, 0], [0, -6.31, 0], [0, 0, -5.47]]}, {"site": "Al", "mean": 3.13, "tensor": [[3.5, 0, -0.8], [0, 3.15, 0], [-0.51, 0, 2.74]]}]}, "structure": {"origin_choice": 2, "cell": {"a": 4.706, "b": 7.979, "c": 8.783}, "sites": [["Ru", "8a", 0.125, 0.125, 0.125], ["Al", "16f", 0.125, 0.454, 0.125]], "relaxed_in": "r²SCAN", "starting_structure": "a calculated one from the Materials Project"}, "ground_state": {"method": "r²SCAN", "program": "dft", "energy_above_hull_meV_per_atom": 0, "magnetic_order": "none"}, "notes_on_the_results": {"notes": ["Where the gap without exact exchange is narrow or closed, as it is here, HSE06's electronic permittivity can be far off."]}, "run_times": {"this_property": ["HSE06 single point (6 atoms, 96 k-points): 38 s on 16 vCPUs (AMD EPYC).", "HSE06 DFPT permittivity and Born charges with their ground state (6 atoms, 96 k-points, 600-point k-mesh for the field's response in a reduced basis, 3×3×3 k-mesh for the exact exchange in that response): 10 min on 16 vCPUs (AMD EPYC).", "Together these used 2.9 vCPU-hours."]}}